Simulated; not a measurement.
{"formula": "PrO", "space_group": "Fm-3m", "property": "electron–phonon coupling and superconductivity", "method": {"name": "An attempt at harmonic phonons and their coupling to the electrons by linear response in r²SCAN, without spin–orbit coupling, and then at the isotropic Eliashberg equations, with an assumed μ* of 0.13, the conventional value (arXiv:cond-mat/9604124), which we take at the phonons' root mean square energy", "program": "our DFT code", "known_error": "In our tests, several metals that have been made had an imaginary phonon in PBEsol, and of the 48 that didn't, three had one in r²SCAN."}, "notes": ["Our DFT code relaxed the crystal again in r²SCAN, where its volume is the same. Linear response gave its harmonic phonons and their coupling to the electrons, on a mesh that stands for a supercell 14 Å wide. The electrons' smearing of 0.4 eV, with which the phonons were calculated, can hide a weak charge-density wave. For the sums over the Fermi surface, the phonons and their coupling were interpolated onto a much denser mesh.", "The remaining notes are on the crystal's structure and ground state.", "Pr is calculated as trivalent, with its 4f electrons held in the core, so their moment and levels are left out. Its PAW file is pslibrary's, regenerated with an added f projector that was set by agreement with VASP."], "caution": "Some of these results are doubtful; see the notes after them.", "values": {"electron_phonon_coupling_lambda": null, "superconducting_temperature_without_4f_moments_K": null}, "structure": {"cell": {"a": 5.088}, "sites": [["Pr", "4a", 0, 0, 0], ["O", "4b", 0.5, 0.5, 0.5]], "relaxed_in": "r²SCAN", "starting_structure": "a calculated one from the Materials Project"}, "ground_state": {"method": "r²SCAN", "program": "our DFT code", "energy_above_hull_meV_per_atom": 56, "magnetic_order_without_4f_moments": "none"}, "notes_on_the_results": {"notes": ["No value is given. In r²SCAN it has an imaginary harmonic phonon, of 8.9i meV at q = (0.8, 0, 0) in the reciprocal axes of the cell that is given. The crystal may distort, or be held by its atoms' own motion, or the functional may be wrong. In that phonon, O has 69% of the atoms' mean square displacement and Pr 31%. Of the mean square motion between O and its nearest neighbours (Pr), 6% is along the bonds and the rest across them. There were 2 runs, in which the phonons' mesh, the k-points and the Fermi surface's mesh stood for supercells of the following widths. At 14, 43 and 115 Å, some phonons came out imaginary between the calculated wavevectors, and λ was 1.66. At 18, 54 and 137 Å, a calculated phonon was imaginary, at 8.9i meV. The last run that gave numbers is the one at 14, 43 and 115 Å.", "The run's numbers follow all the same. They may be far off.", "Coupling: λ = 1.66, with 0.38 states per eV per atom at r²SCAN's Fermi level. The phonons that couple have a logarithmic mean of 12.5 meV and a root mean square of 18.9 meV, so λ⟨ω²⟩ = 594 meV². That product goes inversely as the mass of the atoms that move, so it weighs light atoms most, and compares the strength of scattering only between crystals of like masses. The highest phonon is 47.4 meV.", "Phonons under 10.1 meV give half of λ. By wavevector, the 25% of the zone that couples most strongly gives half. The three lowest of the 6 branches give 83%. By the atoms that move, Pr gives 1.26 and O gives 0.41.", "Transition: the isotropic Eliashberg equations give 17.6 K with an assumed repulsion of μ* = 0.13 at the phonons' root mean square energy, 19.9 K with 0.10 and 15.5 K with 0.16. McMillan's formula gives 16.6 K, and Allen and Dynes's 19.1 K.", "The anisotropic equations, which let the gap vary over the Fermi surface as it can in a clean crystal, and follow the density of states away from the Fermi level, give 18.0 K. At a quarter of that temperature, the middle 90% of the states at the Fermi level have gaps of 2.72 to 3.78 meV, a spread of 31% of their mean.", "The coupling makes the electrons 1 + λ = 2.66 times as heavy, and with that their heat capacity over the temperature is γ = 4.82 mJ/(mol K²) per formula unit. The bands alone give a plasma energy of E = 7.5 eV and a Fermi speed of v = 0.96 × 10⁶ m/s, in the mean over directions. Without defects, the London penetration depth is then ħc√(1 + λ)/E = 43 nm. Mitrović's fit gives a superconducting gap of Δ = 3.38 meV for the isotropic transition, and so a coherence length of ħv/(πΔ(1 + λ)) = 22.5 nm.", "With an eighth of the points on the mesh for the Fermi surface, λ comes out within 1%, and the transition within 0.1 K. The full mesh's density of states is within 3% of the converged one. These numbers are from the run at 14, 43 and 115 Å. The usual correction of the interpolated phonons, from a finer mesh of k-points, couldn't be had, so they are interpolated plainly, which can put λ a fifth or more off.", "Its λ is over 1.3, and one so large is often overstated. In our test, three compounds with one got about two to four times the λ that measurements give. The 4f moments of Pr, which would break the pairs and could remove any transition, are left out."]}, "run_times": {"this_property": ["Our DFT code, r²SCAN single point (2 atoms, 7×7×7 k-mesh): 4 s on 4 vCPUs (Intel Xeon).", "Our DFT code, r²SCAN relaxation, 2 runs (2 atoms, 2 steps): 5 s (14×14×14 k-mesh) and 8 s (19×19×19 k-mesh) on 4 vCPUs (Intel Xeon).", "Our DFT code, r²SCAN DFPT electron–phonon coupling with its ground state, Boltzmann resistivity and Eliashberg equations (2 atoms, 12×12×12 k-mesh, 4×4×4 q-mesh, 32×32×32 fine k- and q-mesh): 92 s on 16 vCPUs (Intel Xeon).", "Our DFT code, r²SCAN DFPT electron–phonon coupling with its ground state, Boltzmann resistivity and Eliashberg equations, stopped early after an imaginary phonon (2 atoms, 15×15×15 k-mesh, 5×5×5 q-mesh): 40 s on 16 vCPUs (AMD EPYC).", "Together these used 36 vCPU-minutes."]}}